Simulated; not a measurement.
{"fragment": "Rh(acac)(CO)2", "formula": "RhC7H7O4", "abbreviations": {"acac": "acetylacetonate, C5H7O2"}, "face": "Rh(100)", "about": "Part of a network of reactions for the thermal atomic layer deposition of Rh on itself. The slab was cut from the crystal at rev-vdW-DF2's lattice (a = 3.811 Å), and is 7.6 Å thick, with its lowest 60% of atoms held. In rev-vdW-DF2 its surface energy is 14% above that of the lowest face that was tried, (111). In rev-vdW-DF2's tests of this slab with Cl, CO and an adatom, a finer k-mesh than the energies' moved an energy of adsorption by up to 0.01 eV (0.6%), a wider cell (where the site was the same) by 0.007 eV (0.4%), and more held layers by 0.02 eV (1.1%), where the percentages are of those energies' mean size.", "method": "Plane-wave PAW DFT. rev-vdW-DF2 made the structures and vibrations, from starts that learned potentials proposed, and r²SCAN+rVV10, optB88-vdW and RPBE are single points on those structures. optB88-vdW is close kin to rev-vdW-DF2, so their agreement shows little, and RPBE has no dispersion, so it binds large fragments too weakly. A star marks what is adsorbed. Each fragment is alone in its cell on a clean face, where a film that grows is crowded and rough. Energies are electronic, with no zero-point energy unless they say so. The slab is Rh125, with its lowest 75 atoms held, in a cell of 1.82 nm² by 25 Å, with a dipole correction. Its k-mesh is 2×2 shifted for structures and 3×3 shifted for energies, which are extrapolated from a Gaussian smearing of 0.2 eV. Each energy had a search for lower electronic states. rev-vdW-DF2's also tested for a magnet, and the other methods have spin only where it found one. Free molecules and solids were relaxed in rev-vdW-DF2 too, in cells and meshes of their own, and each method has one cutoff for them and the slab. Atoms count as bonded within 1.22 times the sum of their covalent radii plus 0.1 Å, and hollows of different stacking aren't told apart. Wavenumbers are with the slab held still, so by the reduced mass the stretch of a bond to one of its atoms is too low, by up to about half where that atom is much the lighter.", "search": "The learned potential PET-MAD relaxed 112 starts, which were made by bringing the free molecule down onto the face, and as that could put its centre on the slab, 72 more that were docked. It then tried 96 changes to the lowest. Another learned potential relaxed 144 more starts. DFT relaxed 4 of the proposed structures.", "known_errors": ["Against 9 binding energies of H, O and small molecules on Ru, Rh and Ir, derived from measurements, the mean absolute error was 0.33 eV (29% of the mean size) in rev-vdW-DF2, 0.49 (43%) in r²SCAN+rVV10, 0.33 (29%) in optB88-vdW and 0.29 (25%) in RPBE. In rev-vdW-DF2, all of them were too strong. RPBE's error is mostly that of NH₃ and two alkanes, which it binds too weakly or not at all. In rev-vdW-DF2, 7 differences between them of over 0.2 eV (0.61 on average) were 25% off, and 100% had the right sign. So rev-vdW-DF2 missed our pass mark (0.2 eV and 25%, with differences under 50% off and 85% right in sign). Trends between faces are barely tested. No measured case had a halogen, a precursor or a large ligand, or was on Mo or a compound.", "In all 26 whole reactions that were checked against tabulated enthalpies (of metal halides, carbonyls and RuO₄), all four methods put the way from the gaseous precursor to the film too far uphill, by a mean 1.6 to 1.9 eV a molecule (47% to 57% of the mean size). Their spread doesn't show this error, and how it's shared among the steps is unknown.", "A random 75 early fragments were searched again, about three times as hard and from another seed. In rev-vdW-DF2 that found a state over 0.1 eV lower (3% of a mean formation energy) in 6 of them, by at most 0.8 eV. The larger ones among them had had about 50 to 65 starts on PET-MAD, where later ones have 112."], "adsorption_energy_eV": {"reaction": "Rh(acac)(CO)2(g) → Rh(acac)(CO)2*", "rev-vdW-DF2": -4.09, "r²SCAN+rVV10": -4.88, "optB88-vdW": -4.0, "RPBE": -1.32, "range": "3.56 eV, 100% of their mean size (0.88 eV without RPBE)", "signs": "agree"}, "formation_energy_eV": {"reaction": "Rh(solid) + 7 CH4(g) + 4 H2O(g) → Rh(acac)(CO)2* + 14.5 H2(g)", "rev-vdW-DF2": 5.64, "r²SCAN+rVV10": 6.1, "optB88-vdW": 5.35, "RPBE": 9.08, "range": "3.73 eV, 57% of their mean size (0.75 eV without RPBE)", "signs": "agree"}, "desorption": {"about": "Whole, by detailed balance with an ideal gas, assuming that every collision sticks with no barrier, on 15 sites a nm². It may react sooner. The adsorbate's atoms vibrate harmonically on a rigid slab, with imaginary modes and those under 50 cm⁻¹ raised to that, which understates the entropy of what is loosely bound.", "°C": [200, 300, 400], "rev-vdW-DF2_zero_point_change_on_adsorbing_eV": -0.1, "free_energy_of_adsorption_at_10_Pa_eV": {"rev-vdW-DF2": [-2.58, -2.25, -1.93], "r²SCAN+rVV10": [-3.37, -3.04, -2.72], "optB88-vdW": [-2.49, -2.16, -1.84], "RPBE": [0.19, 0.52, 0.84]}, "log10_rate_constant_per_s": {"rev-vdW-DF2": [-23.7, -16.1, -10.8], "r²SCAN+rVV10": [-32.2, -23.1, -16.7], "optB88-vdW": [-22.8, -15.3, -10.1], "RPBE": [5.7, 8.2, 9.9], "range": [37.9, 31.3, 26.6], "range_without_RPBE": [9.4, 7.8, 6.6]}}, "in_rev-vdW-DF2": {"bonded": "Rh to 4 Rh; C to 1 Rh (×4); O to 1 Rh (×2); C to 2 Rh", "bonds_to_the_slab_Å": {"Rh1–Rh(s)": [2.69, 2.69, 2.75, 2.75], "C6–Rh(s)": [2.18], "O7–Rh(s)": [2.07], "C8–Rh(s)": [2.41, 2.41], "C10–Rh(s)": [2.18], "O15–Rh(s)": [2.07], "C16–Rh(s)": [1.95], "C18–Rh(s)": [1.95]}, "own_bonds_Å": {"C2–C6": 1.51, "Rh1–O7": 2.21, "C6–O7": 1.36, "C6–C8": 1.46, "C8–C10": 1.46, "C10–C11": 1.51, "Rh1–O15": 2.21, "C10–O15": 1.36, "Rh1–C16": 2.03, "C16–O17": 1.18, "Rh1–C18": 2.03, "C18–O19": 1.18}, "bader_charge_e": -0.79, "bader_charges_e": {"Rh1": 0.53, "C2": 0.03, "C6": 0.51, "O7": -1.01, "C8": -0.11, "C10": 0.51, "C11": 0.03, "O15": -1.01, "C16": 0.83, "O17": -1.07, "C18": 0.83, "O19": -1.07}, "work_function_eV": {"clean": 5.37, "with_it": 5.12}, "d_band_centre_of_the_bonded_atoms_when_clean_eV": -1.69, "largest_move_of_a_slab_atom_Å": 0.18, "wavenumbers_cm-1": "45 63 67 93 102 145 152 153 179 193 208 219 222 223 235 264 282 320 355 371 386 401 406 411 435 450 489 509 557 625 799 833 861 946 980 990 991 1073 1157 1205 1230 1341 1343 1382 1400 1401 1415 1415 1800 1816 2894 2897 2950 2951 3025 3025 3065", "poses_and_their_eV_above_it_on_the_structures_mesh": [["Rh to 4 Rh; C to 1 Rh (×4); O to 1 Rh (×2); C to 2 Rh", 0.0], ["Rh to 4 Rh; C to 1 Rh (×4); O to 1 Rh", 0.21], ["Rh to 4 Rh; C to 1 Rh (×3); O to 1 Rh (×2); C to 2 Rh", 0.42]], "structure_Å": "Rh1 0.00 0.00 1.94; C2 -3.65 -2.40 2.96; H3 -3.28 -2.31 4.00; H4 -3.35 -3.39 2.58; H5 -4.74 -2.33 2.96; C6 -3.02 -1.31 2.12; O7 -1.67 -1.45 2.02; C8 -3.66 0.00 2.09; H9 -4.67 0.00 2.51; C10 -3.02 1.30 2.12; C11 -3.65 2.39 2.96; H12 -3.28 2.31 4.00; H13 -4.75 2.33 2.96; H14 -3.35 3.38 2.58; O15 -1.67 1.45 2.02; C16 1.41 -1.45 2.10; O17 1.78 -1.97 3.09; C18 1.41 1.45 2.10; O19 1.78 1.97 3.09; Rh(s) 1.55 -1.40 0.16; Rh(s) 1.55 1.41 0.16; Rh(s) -1.21 -1.42 0.00; Rh(s) -1.21 1.42 0.00; Rh(s) -3.88 -1.37 0.12; Rh(s) -3.88 1.37 0.12"}, "run_times": ["a search for a fragment's poses with the learned potential PET-MAD (144 atoms): 5,538 s on 16 vCPUs (Intel Xeon).", "relaxations with a learned potential, and not DFT (144 atoms): 55 s on one shared H100.", "rev-vdW-DF2 relaxation of a slab, 5 runs (125 to 144 atoms): 209 to 1,271 s each on 16 vCPUs (AMD EPYC, Intel Xeon).", "a run of the DFT code that needed more memory, 2 runs (125 to 144 atoms): 784 to 912 s each on 16 vCPUs (Intel Xeon).", "rev-vdW-DF2 single point on a slab, with a search for lower electronic states, 2 runs (125 to 144 atoms): 756 to 1,073 s each on 32 vCPUs (Intel Xeon).", "r²SCAN+rVV10 single point on a slab, with a search for lower electronic states, 2 runs (125 to 144 atoms): 561 to 619 s each on 16 vCPUs (Intel Xeon).", "optB88-vdW single point on a slab, with a search for lower electronic states, 2 runs (125 to 144 atoms): 151 to 195 s each on 16 vCPUs (AMD EPYC).", "RPBE single point on a slab, with a search for lower electronic states, 2 runs (125 to 144 atoms): 285 to 325 s each on 16 vCPUs (Intel Xeon).", "rev-vdW-DF2 single point on a slab, with a search for lower electronic states (125 atoms): 210 s on 16 vCPUs (Intel Xeon).", "rev-vdW-DF2 force constants of an adsorbate by finite differences in the DFT code, 4 runs (144 atoms): 1,394 to 3,945 s each on 16 vCPUs (AMD EPYC, Intel Xeon)."]}